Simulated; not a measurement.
{"formula": "SmOF", "space_group": "R-3m", "property": "point defect", "of": {"defect": "N on O's site"}, "method": {"name": "r²SCAN supercell at one k-point, searched from several starting structures in PBEsol, corrected for its size, and set against HSE06's band edges", "program": "VASP 6.6.1, with our DFT code for the band edges and the permittivity, and pydefect 0.10.1 for the correction", "known_error": "Twenty-four acceptors' levels were 0.26 eV from measured ones on average, and mostly too deep; formation energies were 0.5 eV off for Schottky and Frenkel pairs, nearly all in halides, and a like calculation of neutral oxygen vacancies was 0.8 eV off."}, "notes": ["Charges from +3 to −1 were calculated, in a supercell of 66 atoms whose images lie 10.3 Å apart. There, at one mean-value k-point, away from Γ, VASP relaxed 20 defect structures with PBEsol, and then, with r²SCAN, the best at each charge that the defect held. A relaxation stops, often at its first step in the second functional, once it is predicted to gain under 4 meV more in the first or 8 meV in the second, and that gain is counted. One that runs out of steps may have up to 50 meV left. The size correction (after Kumagai and Oba) uses a static permittivity of 11.7 to 12.7 by axis.", "Aligned by the mean electrostatic potential, HSE06's valence-band top lies 0.71 eV below r²SCAN's, and its conduction-band bottom 0.40 eV above r²SCAN's, whose gap is 5.13 eV with the supercell's settings. The 4f electrons of Sm are held in the core, so any band edge, level or trapping that they would bring is left out. Unless it is said below, a deep level stays put while those edges move, so its depth changes by that edge's shift.", "The competing phases have Sm only as trivalent, so a real phase with another valence could raise the defect's least cost.", "No charge more positive than +3 was calculated, though it may reach one, so a level may be missing, and the formation energy too high. Each charge's spin was chosen at a k-point that splits degenerate levels, and in PBEsol unless another came close there, so a higher one may be the true one. Only the nearest neighbours are listed, so longer bonds may be left out. HSE06 often makes so wide a gap too narrow, by a few tenths of an eV or, in the widest, by over 2 eV, so levels may lie further from one edge or both than is given, and one just inside the true gap may be missed. The edges' error also passes into the formation energies of charged states, and of those with a shallow or localised carrier.", "The remaining notes are on the crystal's structure and ground state.", "Sm is calculated as trivalent, with its 4f electrons held in the core, so their moment and levels are left out. Its PAW file is pslibrary's, regenerated with an added f projector that was set by agreement with VASP.", "Sm's empty 4f level may really lie below the conduction band, and narrow the gap.", "The gap in r²SCAN is usually too narrow, unless a real 4f level lies inside it."], "structure": {"cell": {"a": 3.898, "c": 19.401}, "sites": [["Sm", "6c", 0, 0, 0.2419], ["O", "6c", 0, 0, 0.1215], ["F", "6c", 0, 0, 0.3697]], "relaxed_in": "r²SCAN", "starting_structure": "a calculated one from the Materials Project"}, "values": {"host_band_gap_eV": 6.24, "stable_charges": [3, 2, 0, -1], "further_charges_may_be_stable": true, "transition_levels": [{"charges": "+3/+2", "above_valence_band_eV": 1.32, "below_conduction_band_eV": 4.92}, {"charges": "+2/0", "above_valence_band_eV": 1.9, "below_conduction_band_eV": 4.34}, {"charges": "0/-1", "above_valence_band_eV": 2.32, "below_conduction_band_eV": 3.92}], "formation_energy_with_fermi_level_at_valence_band_top_eV": {"+3": -3.04, "+2": -1.72, "+1": 0.56, "0": 2.09, "-1": 4.41}, "formation_energy_with_fermi_level_in_mid_gap_eV": 1.29, "growth_for_these_energies": {"favours_the_defect": "most", "chemical_potentials_from_elements_at_0_K_eV": {"N": -1.03, "O": -4.82}, "in_equilibrium_with": ["N₂ gas at 1000 K and 1 bar", "solid SmN from the Materials Project", "solid Sm₂NF₃ (structure by analogy)"]}, "unpaired_electrons": {"+3": 2, "+2": 1, "0": 1, "-1": 0}, "capture_of_a_carrier": {"charge_before": 0, "captures": "electron", "zero_phonon_line_eV": 3.92, "relaxation_energy_eV": 1.14, "mean_phonon_energy_meV": 45, "huang_rhys_factor": 25.6, "classical_barrier_to_nonradiative_capture_eV": 1.69, "emission_peak_if_radiative_eV": 2.78, "emission_width_at_300_K_eV": 0.64}}, "ground_state": {"method": "r²SCAN", "program": "our DFT code", "energy_above_hull_meV_per_atom": 0, "magnetic_order_without_4f_moments": "none"}, "notes_on_the_results": {"notes": ["The level (+2/0) takes more than one electron at once (negative U), and there the charge +1 lies 0.38 eV higher.", "At a charge of −1, it has 4 Sm at 2.27 Å and 3 F at 2.87 Å, where O had 4 Sm at 2.33 Å and 3 F at 2.79 Å. At a charge of 0, with one unpaired electron and 75% of the atoms' spin on one N, it has 4 Sm at 2.37 Å, 1 O at 2.76 Å and 3 F at 2.77 to 2.84 Å, where O had 4 Sm at 2.33 Å, 3 F at 2.79 Å and 1 O at 2.85 Å. At a charge of +2, with one unpaired electron and 86% of the atoms' spin on one N and one O, it has 1 O at 1.40 Å, 2 Sm at 2.40 to 2.43 Å and 2 F at 2.83 Å, where O had 4 Sm at 2.33 Å and 3 F at 2.79 Å (of which 2 Sm are now 2.61 to 2.66 Å away and 1 F is now 3.00 Å away), and lies 0.4 Å off the site, and one O atom has moved 1.0 Å towards the defect's site. At a charge of +3, with two unpaired electrons and 88% of the atoms' spin on one N and one O, it has 1 O at 1.29 Å and 3 F at 2.72 to 2.84 Å, where O had 4 Sm at 2.33 Å and 3 F at 2.79 Å (of which 4 Sm are now 2.61 to 2.65 Å away), and lies 0.3 Å off the site, and one O atom has moved 1.3 Å towards the defect's site.", "At a charge of 0 the defect can capture an electron from the conduction-band bottom, which frees 3.92 eV. The atoms then move, by 2.7 amu^½ Å in mass-weighted distance, and give 1.14 eV to phonons, so the emission peaks at 2.78 eV. Of that relaxation, 0.43 eV is the correction for the cell's size, mostly for the ions' polarisation beyond it. The motion and its forces are only those within the cell. By the forces that set off that motion, the phonons' mean energy is 45 meV, and so the Huang–Rhys factor is 26. That makes the band 0.53 eV wide at half its height in the cold, and 0.64 eV at 300 K. The two states' parabolas cross 1.7 eV up, which is the classical barrier to capture without light. Any error in HSE06's gap passes into these energies. Stiff modes rule the phonons' mean energy, so the Huang–Rhys factor is a lower bound. The electron is taken from its band's edge, though by this method it first traps itself in this crystal, by perhaps 0.60 eV, which would lower the zero-phonon line by as much. In our tests in GaN, this method's emission peaks were 0.15 to 0.9 eV too low.", "F₂, N₂ and O₂ are taken as no richer than at 1000 K and 1 bar, and all else is at 0 K. With the Fermi level less than 1.01 eV above the valence-band top, or less than 1.83 eV below the conduction-band bottom, its energy is below zero, so it would form until it had pushed the Fermi level back."]}, "run_times": {"this_property": ["Our DFT code, r²SCAN single point (6 atoms, 108 k-points): 3 s on 4 vCPUs (Intel Xeon 6975P-C).", "Our DFT code, HSE06 single point with band energies (6 atoms, 64 k-points, bands at 2 k-points): 18 s on 16 vCPUs (Intel Xeon).", "Our DFT code, r²SCAN single point with band energies (6 atoms, 256 k-points, bands at 4 k-points): 9 s on 4 vCPUs (Intel Xeon Platinum 8259CL).", "Our DFT code, r²SCAN DFPT Γ-point phonons, permittivity and Born charges with their ground state (6 atoms, 108 k-points): 70 s on 4 vCPUs (AMD EPYC).", "pydefect, finite-size charge corrections, 24 runs: 1 to 3 s each on 4 vCPUs (AMD EPYC), summing to 49 s.", "Its runs, timed or not, include those on the perfect crystal, and any on an element, but not those behind its hull of competing phases."]}}